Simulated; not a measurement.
{"formula": "Ca2Zn15Ga2", "space_group": "R-3m", "property": "dilute substitutional solute", "of": {"solute": "Zr"}, "method": {"name": "r²SCAN supercell, relaxed in a fixed cell and corrected for its strain", "program": "dft", "known_error": "In pure non-magnetic metals, plain r²SCAN missed 22 measured heats of solution by 0.13 eV on average and up to 0.5, 32 changes of volume by 0.6 Å³ and up to 3.8, with transition metals' the worst, and 18 bindings with a vacancy by 0.07 eV and up to 0.2, and all three heats at saturation were 0.3 to 0.7 eV too high; no compound was checked."}, "notes": ["One atom of Zr took the place of one of Ca or Ga or Zn in a supercell of 76 atoms that repeats every 11.3 Å, and the atoms were relaxed in the fixed cell. Each of five unlike sites was calculated.", "An element's sites are numbered in the order in which the structure lists them."], "structure": {"cell": {"a": 9.006, "c": 12.978}, "sites": [["Ca", "6c", 0, 0, 0.3365], ["Zn", "9d", 0.5, 0, 0.5], ["Zn", "18f", 0.3039, 0, 0], ["Zn", "18h", 0.1626, 0.8374, 0.4902], ["Ga", "6c", 0, 0, 0.0983]], "relaxed_in": "r²SCAN", "starting_structure": "a calculated one from the Alexandria database"}, "values": {"replaces": "Ca", "heat_of_solution_from_its_element_eV": -1.01, "chemical_potential_of_the_replaced_atom_for_that_heat_from_its_element_eV": -1.33, "heat_of_solution_at_saturation_eV": 0.51, "change_of_volume_Å3_per_solute_atom": -12.0}, "ground_state": {"method": "r²SCAN", "program": "dft", "energy_above_hull_meV_per_atom": 38, "magnetic_order": "none"}, "notes_on_the_results": {"notes": ["Its heat of solution on Ca is −1.01 eV, counted from ω-Zr (space group P6/mmm, lower in r²SCAN than its usual form), so dissolving it gives off heat. By these energies the host lies above a mixture of other phases, and so can't grow in equilibrium. The conditions that those would set stand in for its growth, with a chemical potential, counted from the element at 0 K, of −1.33 eV for Ca. The heat would be 0.11 eV on Ga, 0.63 eV on Zn1, 0.83 eV on Zn2 and 1.02 eV on Zn3. At saturation the heat on Ca is 0.51 eV, with chemical potentials, counted from the elements at 0 K, of −1.52 eV for Zr and −1.33 eV for Ca, in equilibrium with solid Ca₄Zn₅₁ from the Materials Project, solid CaZnGa₃ from Alexandria, solid CaZn₂Ga₂ from Alexandria and solid Zr₂Zn₃Ga₃ from the Materials Project. That heat depends on how stable solid CaZnGa₃ and solid CaZn₂Ga₂ really are, for which only a predicted structure was used. The higher the heat at saturation, the less dissolves. The host lies 38 meV per atom above its competing phases of other formulas, and is taken as level with them for the chemical potentials, which is a convention: setting them by the host and some of those phases could move a heat by many times that much.", "With the Zr on Ca, relaxing moves the nearest atoms: 1 Ga by 0.05 Å inwards; 18 Zn by 0.04 Å inwards on average. The Zr ends 0.14 Å off the site, and as nearest neighbours has 1 Ga at 2.90 Å and 18 Zn at 3.06 to 3.48 Å. By the cell's stress and the host's bulk modulus, each atom of Zr would shrink the crystal by 12.0 Å³, or 75% of a mean atom's volume. For the fixed cell's strain, 0.02 eV has been taken off its energy there. For a large misfit, larger cells changed the heats by up to 0.2 eV in our three tests, and may change them by more. The Zr has next to no moment.", "On Ga the Zr would change the volume by +10.1 Å³, and has 1 Ga at 2.64 Å and 12 Zn at 2.84 to 2.95 Å. On Zn1 it would change the volume by +19.3 Å³, and has 8 Zn at 2.68 to 2.71 Å and 2 Ga at 2.81 Å. On Zn2 it would change the volume by +15.5 Å³, and has 8 Zn at 2.69 to 2.82 Å and 2 Ga at 2.90 Å. On Zn3 it would change the volume by +15.6 Å³, and has 8 Zn at 2.72 to 2.82 Å, 1 Ga at 2.79 Å and 1 Ca at 3.25 Å.", "No site between the atoms was calculated. Each cell was relaxed again after the Zr had been pushed 0.3 Å off its place, so that no symmetry could hold it. That gained no more than 0.02 eV. A lower form may still have been missed. Zero-point motion and the entropy of vibrations are left out."]}, "run_times": {"this_property": ["Choice of a supercell: 2 s on 16 vCPUs (Intel Xeon).", "r²SCAN single point, 13 runs: from 16 s (19 atoms, 500 k-points) to 5.6 min (76 atoms, 5×5×5 k-mesh) on 16 vCPUs, summing to 29 min.", "r²SCAN relaxation in a fixed cell, 15 runs (76 atoms, 3×3×3 k-mesh): from 53 s (4 steps) to 5.9 min (5 steps) on 16 vCPUs, summing to 41 min.", "Together these used 18 vCPU-hours.", "Its runs, timed or not, include those on the perfect crystal, but not any shared ones behind its elements' energies and its competing phases."]}}